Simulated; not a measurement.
{"formula": "Hf3CrAl3Ge2", "space_group": "P-62m", "property": "magnetic ground state among collinear orders", "method": {"name": "r²SCAN", "program": "dft", "known_error": "On metals of V to Ni other than oxides and halides in our tests, it told rightly whether a magnet has a net moment or is an antiferromagnet in 82 of 96, made strong magnets' net moments 14% too large on average, and gave moments to 13 of 22 that have no magnetic order. Its competing phases and elements may have used any of our builds. Put on one zero, their energies agreed within 0.13 meV per atom in nine of ten, but about one magnetic run in fifty ended in another state."}, "notes": ["The moments are spins alone, and a site's is that within a sphere whose radius is about 0.4 of its atom's shortest bond.", "The values with spin–orbit coupling rest on a further run, with no atom moved and the spins started along c. All the others leave it out.", "r²SCAN puts the magnetic metals Cr, Fe and Co too low in energy beside many of their compounds, so one that has been made can seem unstable, most of all where that element is among its competing phases.", "Plain r²SCAN's moments in the antiferromagnetic metals that we tested were about right where the measured ones are large, but 1 to 2 μB too high where those are about 2 μB or less. Plain r²SCAN also gives moments, small or large, to many metals that have no magnetic order."], "caution": "Some of these results are doubtful; see the notes after them.", "values": {"magnetic_order": "antiferromagnetic", "kind_of_order_is_decided_in_this_method": true, "net_moment_μB_per_formula_unit": 0.0, "site_moments_μB": {"Hf": [0.11, -0.11], "Cr": [2.07, -2.07]}, "with_spin_orbit": {"sizes_of_spin_moments_μB": {"Cr": 2.1}}, "without_it_on_the_same_k_points": {"sizes_of_spin_moments_μB": {"Cr": 2.08}}, "list_of_orders": [{"order": "the ground state's order (spins opposed in all of the Cr–Cr pairs at 4.03 Å and none at 6.60 Å)", "energy_meV_per_magnetic_atom": -6.8}, {"order": "parallel spins (1.6 μB on Cr)", "energy_meV_per_magnetic_atom": 0}, {"order": "spins opposed in all of the Cr–Cr pairs at 4.03 Å and 2/3 at 6.60 Å", "energy_meV_per_magnetic_atom": 8.9}, {"order": "spins opposed in none of the Cr–Cr pairs at 4.03 Å and 2/3 at 6.60 Å (1.6 μB on Cr)", "energy_meV_per_magnetic_atom": 10.9}]}, "structure": {"cell": {"a": 6.605, "c": 4.033}, "sites": [["Hf", "3f", 0.42, 0, 0], ["Cr", "1a", 0, 0, 0], ["Al", "3g", 0.7648, 0, 0.5], ["Ge", "2d", "1/3", "2/3", 0.5]], "relaxed_in": "r²SCAN", "starting_structure": "a calculated one from the Alexandria database"}, "ground_state": {"method": "r²SCAN", "program": "dft", "energy_above_hull_meV_per_atom": 103}, "notes_on_the_results": {"notes": ["By their coarse meshes of k-points, the list's energies can be several meV off.", "Spins are opposed in all of the Cr–Cr pairs at 4.03 Å. The spins form alternating (001) layers, 4.0 Å apart.", "This is the lowest state found from ten collinear starts. The list's distances and energies, per Cr, are from rougher runs with fewer k-points, on the structure relaxed from parallel spins. With the two compared states relaxed and with the full k-points, this state lies 7.5 meV per Cr below parallel spins. The list leaves out further states, from +15.0 up."]}}